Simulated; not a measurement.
{"formula": "InH4F", "space_group": "C2/c", "property": "band gap", "method": {"name": "HSE06, without phonons or spin–orbit coupling, but for the values that name the coupling", "program": "dft", "known_error": "In our tests HSE06 closed several narrow gaps, of up to 0.3 eV, and an optical one of 0.75 eV. A zero can also be false where the real crystal has a lower symmetry."}, "notes": ["The calculation keeps the crystal's symmetry, so it could miss a gap that needs orbitals or charges to order, or atoms to pair.", "The change that spin–orbit coupling makes to the gap is from HSE06 made self-consistent with it."], "caution": "The crystal's structure or ground state is in some doubt; see the notes after the results.", "values": {"band_gap_eV": 0.0, "band_gap_with_spin_orbit_eV": 0.0}, "structure": {"cell": {"a": 3.396, "b": 21.396, "c": 6.271, "beta": 120.13}, "sites": [["In", "4e", 0, 0.2286, 0.25], ["H", "8f", 0.0194, 0.3856, 0.1966], ["H", "8f", 0.0902, 0.012, 0.0314], ["F", "4e", 0, 0.6659, 0.25]], "relaxed_in": "r²SCAN+rVV10", "starting_structure": "a calculated one from the Alexandria database"}, "ground_state": {"method": "r²SCAN+rVV10", "program": "dft", "energy_above_hull_meV_per_atom": 77, "band_gap_eV": 0.0, "magnetic_order": "none"}, "notes_on_the_results": {"notes": ["The valence and conduction bands overlap, by at least 0.15 eV.", "With the coupling, the valence and conduction bands overlap, by at least 0.13 eV.", "The remaining notes are on the crystal's structure and ground state.", "The crystal's relaxation moved far from the starting structure.", "The ground state's bands, in r²SCAN+rVV10, touch or overlap only slightly, and that functional can close a real gap."]}, "run_times": {"this_property": ["HSE06 single point with band energies (12 atoms, 80 k-points, bands at 1 k-point): 14 s on 16 vCPUs (Intel Xeon).", "r²SCAN+SOC single point with band energies (12 atoms, 144 k-points, with a search for the band edges over many further k-points): 19 s on 16 vCPUs (Intel Xeon).", "HSE06+SOC single point with band energies (12 atoms, 80 k-points, bands at 1 k-point): 78 s on 16 vCPUs (Intel Xeon).", "r²SCAN single point (12 atoms, 60 k-points): 8 s on 4 vCPUs (Intel Xeon).", "r²SCAN single point (12 atoms, 450 k-points): 23 s on 16 vCPUs (Intel Xeon).", "r²SCAN single point with band energies, 3 runs (12 atoms, 270 k-points): from 8 s (bands at 28 k-points) to 15 s (bands at 1,179 k-points) on 16 vCPUs, summing to 34 s.", "Together these used 45 vCPU-minutes."]}}